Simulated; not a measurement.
{"formula": "Fr2PuO4", "space_group": "I4/mmm", "property": "Bader charges", "method": {"name": "r²SCAN+U (U = 1 eV on Pu), with Bader's analysis of the density", "program": "our DFT code", "known_error": "In our tests on over 100 crystals, our DFT code's and VASP's mean charges of an element differed by 0.01 e in the median, and by about 0.3 e at most, in perchlorates, where our DFT code's match a calculation with all the electrons."}, "notes": ["Sites are numbered by element in the order of the structure's list, and are given only where an element's atoms differ by 0.05 e or more.", "A Bader charge is not an oxidation state: in a salt it's usually smaller, and in an alloy it also counts how the atoms share the space.", "Our own script averages the atoms' charges, and gives any maximum of the density on a bond between two like atoms of a non-metal or metalloid to those atoms.", "The values leave out spin–orbit coupling.", "The remaining notes are on the crystal's structure and ground state.", "Nearly all the compounds of Fr from which the hull is built are copies of like elements' compounds, so a missing competing phase is likelier than usual.", "r²SCAN+U can choose the wrong magnetic order, or give one to a crystal that really has none."], "caution": "The crystal's structure or ground state is in some doubt; see the notes after the results.", "values": {"mean_charges_e": {"Fr": 0.87, "Pu": 2.67, "O": -1.1}, "charges_of_unlike_sites_e": {"O1": -1.19, "O2": -1.01}, "mean_basin_volumes_Å3": {"Fr": 38.2, "Pu": 13.9, "O": 15.0}}, "structure": {"cell": {"a": 4.428, "c": 15.357}, "sites": [["Fr", "4e", 0, 0, 0.3484], ["Pu", "2a", 0, 0, 0], ["O", "4c", 0, 0.5, 0], ["O", "4e", 0, 0, 0.1215]], "relaxed_in": "r²SCAN+U (U = 1 eV on Pu)", "starting_structure": "a guess, made by putting other elements into another crystal's structure, with its cell estimated from like compounds, by learned potentials and a fit to DFT's volumes"}, "ground_state": {"method": "r²SCAN+U", "program": "our DFT code", "energy_above_hull_meV_per_atom": 0, "magnetic_order": "antiferromagnetic"}, "notes_on_the_results": {"notes": ["The remaining notes are on the crystal's structure and ground state.", "The ground state's moments on plutonium are the spins alone, without the orbital moments that spin–orbit coupling brings. The real moments on plutonium, and their order, may be quite different, or they may vanish.", "An order of the f orbitals strains the crystal by up to 0.3% and shifts atoms by up to 0.03 Å, which is averaged out in the structure that is given."]}, "run_times": {"this_property": ["Our DFT code, r²SCAN+U single point with Bader charges (14 atoms, 120 k-points, spin-polarised): 48 s on 16 vCPUs (Intel Xeon)."]}}